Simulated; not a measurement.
{"formula": "Mg12InSn3", "space_group": "P4/mmm", "property": "Mössbauer parameters", "of": {"nucleus": "119Sn"}, "method": {"name": "r²SCAN", "program": "dft", "known_error": "In our tests its isomer shifts missed 27 measured ones by 0.12 mm/s on average, and its splittings were typically a quarter off, and too large for tin(II)."}, "notes": ["The parameters are for atoms at rest. Velocities are for the γ ray of 23.87 keV. The splitting has the sign of eQVzz, for the excited level's tabulated quadrupole moment Q of −132 mb (Stone, IAEA, INDC(NDS)-0833, 2021). A site's number counts its element's sites in the structure's order.", "The isomer shift is against CaSnO₃ or SnO₂, from the density at the nucleus by a straight line that is fitted to the measured shifts of 27 sites. How well it ranks similar crystals hasn't been tested.", "Spin–orbit coupling is left out, which can move the gradients at and beside In and Sn. In our tests it moved some heavy elements' by next to nothing, and Bi's in Bi₂Se₃ by over half."], "structure": {"cell": {"a": 4.451, "c": 17.875}, "sites": [["Mg", "1a", 0, 0, 0], ["Mg", "1b", 0, 0, 0.5], ["Mg", "2g", 0, 0, 0.2504], ["Mg", "4i", 0, 0.5, 0.1246], ["Mg", "4i", 0, 0.5, 0.3752], ["In", "1c", 0.5, 0.5, 0], ["Sn", "1d", 0.5, 0.5, 0.5], ["Sn", "2h", 0.5, 0.5, 0.25]], "relaxed_in": "r²SCAN", "starting_structure": "a calculated one from the Alexandria database"}, "values": {"sites": {"Sn1": {"isomer_shift_mm_per_s": 2.01, "quadrupole_splitting_mm_per_s": -0.07, "Vzz_1e21_V_per_m2": 0.89, "asymmetry": 0, "Vzz_axis": "along c"}, "Sn2": {"isomer_shift_mm_per_s": 2.03, "quadrupole_splitting_mm_per_s": -0.08, "Vzz_1e21_V_per_m2": 1.01, "asymmetry": 0, "Vzz_axis": "along c"}}, "mean_isomer_shift_mm_per_s": 2.03}, "ground_state": {"method": "r²SCAN", "program": "dft", "energy_above_hull_meV_per_atom": 40, "magnetic_order": "none"}, "notes_on_the_results": {"notes": ["At Sn2, a coarser mesh of k-points changes the quadrupole splitting by 0.01 mm/s.", "By Löwdin's projections, Sn1's valence shell holds 1.80 s and 4.24 p electrons, of which the p orbital along the axis of Vzz holds 1.41 electrons, and the two across it 1.42 each on average; Sn2's valence shell holds 1.81 s and 4.22 p electrons, of which the p orbital along the axis of Vzz holds 1.40 electrons, and the two across it 1.41 each on average. These counts move charge from anions to cations, so they compare only between sites with like neighbours, and to about 0.03 electron. In our tests an imbalance of under 0.2 electron followed the gradient poorly. In a few test crystals an s electron was worth about +3.6 mm/s of shift, and a p electron −0.4."]}, "run_times": {"this_property": ["r²SCAN single point with electric field gradients (16 atoms, 588 k-points): 12 s on 16 vCPUs (AMD EPYC).", "r²SCAN single point with electric field gradients (16 atoms, 256 k-points): 23 s on 4 vCPUs (AMD EPYC).", "r²SCAN single point (16 atoms, 676 k-points): 26 s on 16 vCPUs (AMD EPYC).", "Together these used 12 vCPU-minutes."]}}